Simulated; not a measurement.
{"step": "Al(CH3CH(CH2)CH3)3* → Al(CH3CH(CH2)CH3)2* + CH3CH(CH2)CH3*", "covered_by": "CH3CH(CH2)CH3*, 3 in the cell, or 1.9 a nm²", "abbreviations": {"CH3CH(CH2)CH3": "isobutyl, C4H9"}, "face": "RuAl(100)", "about": "Part of a network of reactions for the thermal atomic layer deposition of RuAl on itself. The slab was cut from the crystal at rev-vdW-DF2's lattice (a = 2.993 Å), and is 8.8 Å thick, with its lowest 57% of atoms held and Al outermost. In rev-vdW-DF2 it had the lowest surface energy of 8 endings of 5 low-index faces that aren't polar, each in its smallest cell, at chemical potentials midway between those of the film's equilibria with its two neighbouring solids. In rev-vdW-DF2's tests of this slab with Cl, CO and an adatom, a finer k-mesh than the energies' moved an energy of adsorption by up to 0.02 eV (0.9%), a wider cell (where the site was the same) by 0.02 eV (0.9%), and more held layers by 0.02 eV (1.2%), where the percentages are of those energies' mean size.", "method": "Plane-wave PAW DFT in our DFT code. rev-vdW-DF2 made the structures and vibrations, from starts that learned potentials proposed, and r²SCAN+rVV10, optB88-vdW and RPBE are single points on those structures. optB88-vdW is close kin to rev-vdW-DF2, so their agreement shows little. RPBE has no dispersion, so it binds large fragments too weakly, to the slab and to each other. A star marks what is adsorbed. Energies are electronic, with no zero-point energy unless they say so. PET-MAD ran with D3 dispersion. The slab is Al72Ru54, with its lowest 72 atoms held, in a cell of 1.61 nm² by 30 Å, with a dipole correction. Its k-mesh is 2×2 shifted for structures and 3×3 for energies, which are extrapolated from a Gaussian smearing of 0.2 eV. Each energy had a search for lower electronic states. rev-vdW-DF2's also tested for a magnet, and the other methods have spin only where it found one. In a bond or a structure the slab's atoms are marked (s) and the layer's (l), and z is from the slab's highest atom under the layer alone. Atoms count as bonded within 1.22 times the sum of their covalent radii plus 0.1 Å, and hollows of different stacking aren't told apart. Wavenumbers are with the slab held still, so by the reduced mass the stretch of a bond to one of its atoms is too low, by up to about half where that atom is much the lighter. The layer is held still too, so the stretch of a heavy atom's bond to one of its light atoms can be several times too low. The layer's copies are spectators, and whatever the equation names is added to them. Every structure has that same count, which stay whole on the slab but are arranged anew, and its energy is taken against the layer alone, as its own search arranged it, which needn't be the lowest way. What is added can squeeze the spectators into the rest of a small cell, which can cost more than on a wide face at this coverage. Only a metal atom that is added, bare or in a complex, may bond to spectators, and not if one of its ligands is their like. Any other bond to one counts as another species, and so as another step. Whether such a layer would form, or last at a process's temperature, isn't tested here. Each reactant and product is at its lowest found, in a cell of its own with the whole layer. But Al(CH3CH(CH2)CH3)3* was sought by landing the free molecule, so a lower form may lie behind a barrier. A path may pass through such a form, and the values still count from the given one.", "the_layer_alone_in_rev-vdW-DF2": {"copies_by_their_bonds": {"C to 1 Al": 3}}, "search": "The learned potential PET-MAD began 18 scans and 40 guesses with the bonds half made, tried tops in 160 further arrangements of the spectators, and refined the lowest. A further search put DFT's top on the clean face among the spectators. Another search began from a low pose of Al(CH3CH(CH2)CH3)3* that DFT had relaxed. DFT tried only the lowest few paths, and a lower one may exist. Moves between sites, of the spectators too, are taken to be faster than the step.", "known_errors": ["Against 15 barriers of small molecules on Ru, Rh, Ir and NiAl, derived from measurements (three are those of functionals that match molecular beams, one of them RPBE), the mean absolute error was 0.41 eV (46% of the mean size) in rev-vdW-DF2, 0.50 (55%) in r²SCAN+rVV10, 0.35 (39%) in optB88-vdW and 0.16 (18%) in RPBE. On average rev-vdW-DF2 put the 7 from the gas 0.56 eV (77%) too low, the 5 splittings on the surface 0.29 eV (31%) too low and the 3 recombinations 0.28 eV (22%) too high. In rev-vdW-DF2, 29 differences between them of over 0.2 eV (0.87 on average) were 58% off, and 86% had the right sign. So rev-vdW-DF2 missed our pass mark (0.2 eV and 25%, with differences under 50% off and 85% right in sign). RPBE met it. Trends between faces are barely tested. No measured case had a halogen, a precursor or a large ligand, or was on Mo or a silicide.", "In all 26 whole reactions that were checked against tabulated enthalpies (of metal halides, carbonyls and RuO₄), all four methods put the way from the gaseous precursor to the film too far uphill, by a mean 1.6 to 1.9 eV a molecule (47% to 57% of the mean size). Their spread doesn't show this error, and how it's shared among the steps is unknown.", "That check is of clean faces. Among spectators only two values were checked, water's binding among O on Ru and CO's barrier to burning among O on Rh (with 0.44 of a layer, against the measured 0.5), and the mean absolute error was 0.18 eV (20% of the mean size) in rev-vdW-DF2, 0.33 (37%) in r²SCAN+rVV10, 0.18 (21%) in optB88-vdW and 0.27 (30%) in RPBE. These are too few for a pass.", "A lower arrangement may exist. A fragment that is no step's reactant has seldom had such a start.", "Of 161 random states and tops on covered faces, a search twice as long from another seed found one lower by over 0.1 eV for 29 (18%), by 1.12 eV at most, and only a higher one for 25. It found one for 1 of the 2 that had none.", "In 14 random cases with no spin in the narrower cells, VASP's r²SCAN+rVV10 gave the saddles' heights over their two ends within 0.008 eV of this program's on average (1.0% of their mean size), and 0.04 eV at worst."], "outcome": "The top is a saddle that was converged on DFT's forces, with a negative curvature along its mode. DFT relaxations from its two sides gave the structures before and after it. Those could stop at 0.05 eV/Å, so either may be a shelf and no true minimum.", "top_above_the_reactants_eV": {"covered": {"rev-vdW-DF2": 0.8, "r²SCAN+rVV10": 0.98, "optB88-vdW": 0.73}, "clean": {"rev-vdW-DF2": 0.71, "r²SCAN+rVV10": 1.01, "optB88-vdW": 0.62, "RPBE": 0.34}}, "top_above_the_free_molecule_eV": {"covered": {"rev-vdW-DF2": -0.88, "r²SCAN+rVV10": -0.9, "optB88-vdW": -1.2, "RPBE": 1.73, "range": "2.93 eV, 249% of their mean size (0.32 eV without RPBE)", "signs": "differ, but only by RPBE's"}, "clean": {"rev-vdW-DF2": -0.97, "r²SCAN+rVV10": -0.82, "optB88-vdW": -1.16, "RPBE": 0.55}}, "rise_of_the_top_from_the_clean_face_eV": {"rev-vdW-DF2": 0.09, "r²SCAN+rVV10": -0.08, "optB88-vdW": -0.04, "RPBE": 1.18, "range": "1.26 eV, 363% of their mean size (0.17 eV without RPBE)", "signs": "differ"}, "rates": {"about": "By transition-state theory, at kT/h over the highest in free energy of the top and the two sides, with no tunnelling, diffusion or count of equivalent paths. Where two fragments meet, a constant is per site, and is to be multiplied by both coverages. The adsorbate's atoms vibrate harmonically on a rigid slab, with imaginary modes and those under 50 cm⁻¹ raised to that, which understates the entropy of what is loosely bound. They leave out the layer's own vibrations and the entropy of its arrangements. The products apart have no energy here, so no rise to them is counted.", "°C": [200, 300, 400], "forward": {"rev-vdW-DF2_zero_point_change_to_the_top_eV": -0.04, "rev-vdW-DF2_prefactor_over_the_top_at_300_°C_per_s": "1.4e+13", "log10_rate_constant_per_s": {"rev-vdW-DF2": [5.0, 6.5, 7.5], "r²SCAN+rVV10": [3.1, 4.9, 6.2], "optB88-vdW": [5.8, 7.1, 8.1], "RPBE": [7.1, 8.2, 9.0], "range": [4.0, 3.3, 2.8], "range_without_RPBE": [2.7, 2.2, 1.9]}}, "from_the_gas": {"about": "Of an ideal gas that is trapped at every collision, and then either leaves or takes this step, on 15 sites a nm². It assumes a free way to where the path begins, which may be a ready hole in the layer, so the real chance may be orders of magnitude lower.", "collisions_per_site_and_s_at_10_Pa": [5700.0, 5200.0, 4800.0], "log10_chance_per_collision_if_the_way_in_is_free": {"rev-vdW-DF2": [0.0, -0.3, -1.2], "r²SCAN+rVV10": [0.0, -0.3, -1.0], "optB88-vdW": [0.0, 0.0, 0.0], "RPBE": [-26.3, -23.0, -20.6], "range": [26.3, 23.0, 20.6], "range_without_RPBE": [0.0, 0.3, 1.2]}}}, "in_rev-vdW-DF2": {"apart": {"Al(CH3CH(CH2)CH3)3*": "Al to 4 Al and 1 Ru; C to 1 Al (×2)"}, "along_the_path": {"before": {"eV_against_the_top_on_the_structures_mesh": -0.83, "parting_Al1–C28_Å": 2.32, "bonded": "Al to 4 Al and 1 Ru; C to 1 Al"}, "top": {"eV_against_the_top_on_the_structures_mesh": 0.0, "parting_Al1–C28_Å": 3.68, "bonded": "Al to 4 Al and 1 Ru; C to 2 Al"}, "after": {"eV_against_the_top_on_the_structures_mesh": -0.52, "parting_Al1–C28_Å": 4.88, "bonded": "Al to 4 Al and 1 Ru; C to 1 Al"}}, "at_the_top": {"bonds_to_the_slab_Å": {"Al1–Ru(s)": [2.51], "Al1–Al(s)": [2.81, 2.85, 2.94, 2.98], "C28–Al(s)": [2.3, 2.35]}, "own_bonds_Å": {"Al1–C2": 2.04, "C2–C5": 1.55, "C5–C7": 1.53, "C5–C11": 1.53, "Al1–C15": 2.02, "C15–C18": 1.55, "C18–C20": 1.53, "C18–C24": 1.53, "C28–C31": 1.56, "C31–C33": 1.53, "C31–C37": 1.52}, "bader_charge_e": -0.43, "bader_charges_e": {"Al1": 1.97, "C2": -0.68, "C5": 0.09, "C7": 0.02, "C11": 0.02, "C15": -0.66, "C18": 0.08, "C20": 0.02, "C24": 0.03, "C28": -0.73, "C31": 0.06, "C33": 0.02, "C37": 0.02}, "work_function_eV": {"the_layer_alone": 3.75, "with_it": 3.67}, "wavenumbers_cm-1": "146i 54 63 71 77 82 86 89 97 112 126 131 134 143 169 170 189 223 240 248 251 256 281 285 287 339 346 354 372 383 393 424 454 458 510 548 573 603 646 784 785 803 884 889 895 919 925 931 938 939 941 959 989 996 1032 1036 1042 1130 1138 1143 1151 1159 1169 1173 1181 1204 1281 1284 1293 1301 1320 1329 1336 1340 1342 1345 1356 1360 1364 1368 1372 1415 1419 1420 1428 1429 1430 1439 1441 1443 1444 1446 1451 2730 2780 2786 2803 2817 2879 2890 2904 2909 2909 2919 2925 2930 2933 2942 2967 2978 2983 2986 2989 2989 2990 2996 3002 3012 3015 3016", "to_the_nearest_spectators_Å": ["H32–H(l) 2.02", "H3–H(l) 2.10", "H25–H(l) 2.32"], "structure_Å": "Al1 0.00 0.00 1.52; C2 -0.07 -1.76 2.56; H3 -0.07 -2.68 1.93; H4 0.96 -1.78 2.98; C5 -1.08 -2.05 3.70; H6 -0.72 -2.94 4.24; C7 -2.47 -2.39 3.16; H8 -2.92 -1.53 2.64; H9 -3.15 -2.68 3.98; H10 -2.44 -3.23 2.45; C11 -1.17 -0.91 4.72; H12 -0.18 -0.65 5.12; H13 -1.81 -1.21 5.57; H14 -1.61 -0.01 4.28; C15 0.56 1.55 2.69; H16 -0.05 1.59 3.61; H17 0.33 2.51 2.18; C18 2.05 1.61 3.11; H19 2.69 1.32 2.24; C20 2.46 3.03 3.51; H21 2.31 3.74 2.68; H22 3.52 3.07 3.81; H23 1.84 3.38 4.35; C24 2.37 0.64 4.25; H25 2.11 -0.40 4.01; H26 1.81 0.93 5.16; H27 3.45 0.67 4.49; C28 -3.53 0.99 1.76; H29 -2.66 0.54 2.28; H30 -4.34 0.24 1.87; C31 -3.89 2.23 2.63; H32 -4.50 2.95 2.04; C33 -4.74 1.81 3.83; H34 -5.00 2.67 4.47; H35 -5.68 1.33 3.51; H36 -4.19 1.08 4.45; C37 -2.65 2.99 3.09; H38 -2.92 3.91 3.63; H39 -2.00 3.27 2.24; H40 -2.05 2.36 3.77; Ru(s) -0.12 0.09 -0.99; Al(s) -0.07 2.38 -0.26; Al(s) 2.20 0.10 -0.29; Al(s) -2.44 0.22 -0.10; Al(s) -0.06 -2.21 -0.21; Al(s) -4.22 2.11 -0.19; H(l) -6.36 3.56 2.56; H(l) -0.06 -4.60 2.79; H(l) 3.47 -1.41 2.43"}}, "notes": ["In RPBE the reactant lies above the free molecule at this structure, so barriers and rates from that state mean little there."], "doubts": ["The barrier to getting through the layer from the gas has no estimate here, and may be what limits this step."], "run_times": ["a search for a fragment's layers with the learned potential PET-MAD (269 atoms): 10,760 s on 16 vCPUs (AMD EPYC).", "anneals by molecular dynamics, and relaxations with a learned potential, and not DFT (165 atoms): 103 s on one shared H100.", "relaxations with a learned potential, and not DFT (165 atoms): 2 s on one shared H100.", "rev-vdW-DF2 relaxation of a slab in our DFT code, 5 runs (165 atoms): 333 to 1,271 s each on 16 vCPUs (AMD EPYC, Intel Xeon).", "rev-vdW-DF2 single point on a slab in our DFT code, with a search for lower electronic states, 3 runs (165 atoms): 59 to 445 s each on 16 vCPUs (AMD EPYC, Intel Xeon).", "a search for a fragment's poses with the learned potential PET-MAD (166 atoms): 1,411 s on 16 vCPUs (AMD EPYC).", "a search for a step's saddles with the learned potential PET-MAD, 4 runs (166 to 205 atoms): 1,780 to 9,215 s each on 16 vCPUs (AMD EPYC, Intel Xeon).", "a search for a fragment's poses among spectators with the learned potential PET-MAD (205 atoms): 873 s on 16 vCPUs (AMD EPYC).", "rev-vdW-DF2 search for a saddle and its ends in our DFT code, with the learned potential PET-MAD choosing the steps, 2 runs (205 atoms): 1,863 to 7,293 s each on 16 vCPUs (AMD EPYC).", "r²SCAN+rVV10 single point on a slab in our DFT code, with a search for lower electronic states (165 atoms): 308 s on 16 vCPUs (AMD EPYC).", "optB88-vdW single point on a slab in our DFT code, with a search for lower electronic states (165 atoms): 137 s on 16 vCPUs (AMD EPYC).", "RPBE single point on a slab in our DFT code, with a search for lower electronic states (165 atoms): 91 s on 16 vCPUs (AMD EPYC).", "rev-vdW-DF2 single point on a slab in our DFT code, with a search for lower electronic states (205 atoms): 311 s on 32 vCPUs (AMD EPYC).", "r²SCAN+rVV10 single point on a slab in our DFT code, with a search for lower electronic states (205 atoms): 167 s on 32 vCPUs (AMD EPYC).", "optB88-vdW single point on a slab in our DFT code, with a search for lower electronic states (205 atoms): 149 s on 32 vCPUs (Intel Xeon).", "RPBE single point on a slab in our DFT code, with a search for lower electronic states (205 atoms): 39 s on 32 vCPUs (AMD EPYC).", "rev-vdW-DF2 force constants of an adsorbate by finite differences in our DFT code, 7 runs (205 atoms): 770 to 1,357 s each on 16 vCPUs (AMD EPYC)."]}